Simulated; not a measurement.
{"molecule": "GeH4", "what": "The cross section and rate for the ionisation of germane by electrons, with its polarisability, in the gas", "formula": "H4Ge", "about": "Each species is calculated as one molecule in vacuum, in its lowest form found. Molecules are chosen to fill series, and some have never been made.", "series": ["The ions of MH4, in the gas", "The ions of GeH3X, in the gas", "The ions of GeX4, in the gas", "The ions of GeHₙ, in the gas", "The ions of GeH₄₋ₙMeₙ, in the gas", "The ions of GeH₄₋ₙEtₙ, in the gas", "The ions of GeH₄₋ₙ(vinyl)ₙ, in the gas", "The ions of GeH₄₋ₙ(SiH3)ₙ, in the gas", "The ions of GeH₄₋ₙFₙ, in the gas", "The ions of GeH₄₋ₙClₙ, in the gas", "The ions of GeH₄₋ₙBrₙ, in the gas", "The ions of GeH₄₋ₙIₙ, in the gas", "The ions of GeH₄₋ₙ(NCO)ₙ, in the gas", "The ions of GeH₄₋ₙ(NH2)ₙ, in the gas", "The ions of GeH₄₋ₙ(NHMe)ₙ, in the gas", "The ions of GeH₄₋ₙ(NMe2)ₙ, in the gas", "The ions of GeH₄₋ₙ(OH)ₙ, in the gas", "The ions of GeH₄₋ₙ(OMe)ₙ, in the gas", "The ions of GeH₄₋ₙ(SH)ₙ, in the gas", "The ions of GeH₄₋ₙ(SMe)ₙ, in the gas"], "method": {"structure": "The lowest form found of the neutral, a singlet, from starts that the learned potential OrbMol-v2 proposed. It was relaxed in ωB97X-D3(BJ), in PySCF.", "cross_section": "The binary-encounter-Bethe (BEB) model of Kim and Rudd (Phys. Rev. A 50, 3954), a formula with no fitted constant, on the binding and kinetic energies of Hartree–Fock orbitals from PySCF 2.15.1. Those are in def2-TZVP. The level with the largest share (97%) of the orbital that ωB97X-D3(BJ)'s ion lacks is moved to ωB97M-V's vertical ionisation energy, as is any that lies above that, and the others keep Hartree–Fock's energies, which are often too deep. The rates depend strongly on those levels, so they're rougher than the peak. It's the total over all the ions that a collision gives, but leaves out excitation followed by autoionisation. Orbitals of like energies are listed together. Atoms beyond Ne have that basis uncontracted, and SBKJC core potentials, after Huo and Kim (Chem. Phys. Lett. 319, 576). Ionisation from those cores is left out.", "on_G₀W₀'s_levels": "The same sum, on ωB97X-D3(BJ)'s orbitals in that basis, with their binding energies from PySCF's G₀W₀ (density-fitted, by analytic continuation), and with no level moved. Each estimates a band of the photoelectron spectrum, without spin–orbit coupling, though beyond about 20 eV a real band often breaks up into satellites. Levels that DFT puts deeper than 40 eV only keep DFT's energies, and are marked so. A level's make-up is Löwdin's, in the free atoms' orbitals.", "dipole_and_polarisability": "ωB97M-V without its VV10 term, in PySCF, with all electrons in x2c-TZVPPall and diffuse functions. The polarisability is the electronic part alone, from the dipole in small static fields."}, "checks_against_measurements": ["On 13 measured peak cross sections of main-group molecules (etchants, CO2 and halides of Si, Ga, Ge and Sn), BEB on Hartree–Fock's levels is off by a mean of 1.54 Å² (20.6%), and it misses the limits that were set beforehand (20% in values, 50% in their differences, and 85% of those with the right sign). Its mean signed error is -9.8%, and its largest is 3.71 Å². Its differences between related molecules are 38% off, and 10 of the 11 that are clearly not zero have the right sign. On those 13, BEB on G₀W₀'s levels is off by 22.7%, and misses the limits too. On 7 more (alcohols, oxides of nitrogen and C2H2), which are too few to judge, the two are off by 12.5% and 20.6%, or 16.1% and 19.5% with a rough value for SiMe4.", "The rates, and the cross sections away from the peak, aren't checked.", "On 240 measured photoelectron bands up to 20 eV, of 50 small closed-shell molecules with no metal (matched in order), G₀W₀ is off by a mean of 0.24 eV (1.6%) and at most 1.0 eV, which passes the limit of 3% that was set beforehand. On 58 measured first bands of closed shells, many with heavy atoms, G₀W₀ is off by a mean of 0.15 eV (1.3%) and at most 0.5 eV, which passes the limit of 3% that was set beforehand. Radicals' aren't checked.", "On 16 measured polarisabilities (of hydrides, halides, three metallocenes and OsO4), ωB97M-V is off by a mean of 0.31 Å³ (3.6%), which passes the limit of 6% that was set beforehand, as do its trends. It had no case like this one, so this counts as unchecked."], "vertical_ionisation_energy_eV": {"ωB97M-V": 12.23, "PBE0-D3(BJ)": 12.1, "r²SCAN-D4": 12.01, "B2GP-PLYP-D3(BJ)": 12.3, "CCSD(T)": 12.39}, "Hartree–Fock_orbitals_[binding_eV,kinetic_eV,electrons]": [[12.8, 13.6, 6, "moved to the ionisation energy"], [20.4, 8.8, 2]], "BEB_cross_section_Å²": {"15 eV": 0.997, "20 eV": 2.48, "30 eV": 4.33, "50 eV": 5.38, "70 eV": 5.35, "100 eV": 4.91, "200 eV": 3.58, "500 eV": 1.96, "1000 eV": 1.15}, "its_peak": {"eV": 58, "Å²": 5.42}, "BEB_rate_coefficient_for_Maxwellian_electrons_m³_per_s": {"kT = 2 eV": {"value": 1.2e-16, "with_the_methods'_highest_and_lowest_ionisation_energies": [1e-16, 1.3e-16]}, "kT = 3 eV": {"value": 1.2e-15, "with_the_methods'_highest_and_lowest_ionisation_energies": [1.1e-15, 1.3e-15]}, "kT = 5 eV": {"value": 8.3e-15, "with_the_methods'_highest_and_lowest_ionisation_energies": [7.9e-15, 9e-15]}, "kT = 10 eV": {"value": 4.3e-14, "with_the_methods'_highest_and_lowest_ionisation_energies": [4.1e-14, 4.5e-14]}}, "on_G₀W₀'s_levels": {"G₀W₀_levels_[binding_eV,kinetic_eV,electrons,make-up]": [[12.6, 13.7, 6, "58% H 1s, 40% Ge 4p"], [19.0, 8.8, 2, "54% Ge 4s, 45% H 1s"]], "BEB_cross_section_Å²": {"15 eV": 0.82, "20 eV": 2.29, "30 eV": 4.17, "50 eV": 5.25, "70 eV": 5.24, "100 eV": 4.83, "200 eV": 3.52, "500 eV": 1.93, "1000 eV": 1.14}, "its_peak": {"eV": 58, "Å²": 5.3}, "BEB_rate_coefficient_for_Maxwellian_electrons_m³_per_s": {"kT = 2 eV": 9.5e-17, "kT = 3 eV": 1e-15, "kT = 5 eV": 7.6e-15, "kT = 10 eV": 4e-14}, "agreement": "Its first level, at 12.55 eV, is 2% above ωB97M-V's vertical ionisation energy without its spin–orbit shift. Its peak is 2% below that on Hartree–Fock's levels, and its rate at kT = 3 eV is 14% below theirs."}, "in_ωB97M-V": {"dipole_moment_D": 0.0, "mean_polarisability_Å³": 5.17}, "atoms_in_ωB97X-D3(BJ)_Å": "Ge 0.000 0.000 0.000; H 1.121 -0.828 -0.636; H 0.450 1.459 0.120; H -0.318 -0.555 1.392; H -1.252 -0.077 -0.879", "run_times": ["ωB97X-D3(BJ) relaxations of a neutral species, with its vibrations, and its single points in four functionals and with spin–orbit coupling, and its ions at that structure, its Hartree–Fock orbitals and its dipole in small fields, in PySCF (5 atoms): 94 s on 4 vCPUs (AMD EPYC).", "ωB97X-D3(BJ) single points of a neutral and its cation, with the neutral's Hartree–Fock orbitals and G0W0 levels, in PySCF (5 atoms): 16 s on 4 vCPUs (Intel Xeon)."]}